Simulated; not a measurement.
{"formula": "UMoO5", "space_group": "Pcca", "property": "magnetic ordering temperature, exchange couplings and magnons", "method": {"name": "r²SCAN+U (U = 1 eV on uranium and 2.7 eV on Mo) fit to collinear orders' energies, with a classical Monte Carlo", "program": "The DFT code and UppASD 6.0.2", "known_error": "On oxides and fluorides with a U it was mostly too low, and came within a quarter of the measured ordering temperature for 7 of 9 in our first test but only 1 of 11 in a second, where it gave 0.1 to 2 times the measured one, and it was far too high for a ferromagnetic iodide."}, "notes": ["These values belong to the calculated collinear order, which may well not be the real one, and another order would have others.", "The couplings are from the energies of collinear orders, with the relaxed crystal held. 22 runs were made, in cells of up to 56 atoms. The k-meshes have 12 to 30 points.", "The Curie–Weiss temperature is much rougher than an ordering temperature, and can have the wrong sign where couplings compete.", "With the same couplings, quantum spins S would have mean-field and Curie–Weiss temperatures (S + 1)/S times as large as these classical ones.", "With a U the couplings and magnons may still be too strong. Classical spins order too low, which can hide that in the temperature.", "The remaining notes are on the crystal's structure and ground state.", "The ground state's moments on uranium are the spins alone, without the orbital moments that spin–orbit coupling brings. The real moments on uranium, and their order, may be quite different, or they may vanish.", "The gap in r²SCAN+U may be too narrow, but a U on Mo or W can also open a gap in a crystal that is really a metal.", "r²SCAN+U can choose the wrong magnetic order, or give one to a crystal that really has none."], "caution": "Some of these results are doubtful; see the notes after them.", "structure": {"cell": {"a": 7.376, "b": 4.138, "c": 12.831}, "sites": [["U", "4d", 0.25, 0, 0.0216], ["Mo", "4c", 0, 0.1086, 0.25], ["O", "4c", 0, 0.518, 0.25], ["O", "4d", 0.25, 0, 0.2089], ["O", "4e", 0.25, 0.5, 0.0246], ["O", "8f", 0.0418, 0.011, 0.4005]], "relaxed_in": "r²SCAN+U (U = 1 eV on uranium and 2.7 eV on Mo)", "starting_structure": "a measured one from the Crystallography Open Database"}, "values": {"neel_temperature_K": null}, "ground_state": {"method": "r²SCAN+U", "program": "dft", "energy_above_hull_meV_per_atom": 0, "magnetic_order": "antiferromagnetic"}, "notes_on_the_results": {"notes": ["Because of the f moments of U, none of the figures below is given as a value.", "They are fitted to E = −Σ J e·e over pairs of unit vectors, so a positive J favours parallel spins. There are 16 couplings, out to 7.2 Å, which take in those of longer bonds. Of the couplings, 7 are too small to tell from none, and taken as none. The fit has no separate term for 4 bonds within that reach. The fit misses the energies by 0.08 meV per spin, where those energies span 25 meV per spin. The spins are U 1.0 and Mo 1.0 μB, by the orders' net moments. Spin–orbit coupling is left out, and the functional describes the f moments of U badly, so what follows may be far from the truth.", "The chief couplings in meV, each with the first atom's number of such neighbours and how their spins lie: U–Mo +3.8 (2 at 3.49 Å, half opposed), +3.9 (2 at 3.97 Å, half opposed), +0.29 (2 at 5.06 Å, half opposed), +0.7 (2 at 6.55 Å, half opposed); U–U −1.4 (2 at 3.73 Å, opposed), −4.5 (2 at 4.14 Å, opposed), −0.22 (2 at 6.42 Å, parallel); Mo–Mo −10.4 (2 at 3.80 Å, opposed), +0.7 (2 at 6.48 Å, parallel).", "All of one atom's couplings add up to: U +11.4, Mo +22.3 meV. In such a sum each counts as positive where it favours this order. In the model, parallel spins lie 7.7 meV per spin above this order, with the structure held.", "Cooled in UppASD, the model ends in a spiral or canted state, 0.61 meV per spin below this order. That gain is 6.7% of the cooled state's energy. In that state the U–Mo pairs at 3.49 Å that are opposed in this order have a mean cosine of +0.26, and the U–Mo pairs at 3.97 Å that are opposed in this order have a mean cosine of +0.26.", "In a classical Monte Carlo (UppASD) the cooled state orders at 23 K, against 86 K in mean field. That state isn't the collinear order that was calculated. The Curie–Weiss temperature is +5.4 K.", "The remaining notes are on the crystal's structure and ground state.", "In rougher runs, whose k-points may differ, another magnetic order has nearly the lowest one's energy, and a gap in r²SCAN+U that is about 0.5 eV narrower.", "The ground state's band edges weren't searched for again with spin–orbit coupling, so its gap with that may be too wide."]}, "run_times": {"this_property": ["r²SCAN+U single point, 17 runs (spin-polarised): from 70 s (28 atoms, 30 k-points) to 5.7 min (56 atoms, 18 k-points) on 16 vCPUs, summing to 45 min.", "r²SCAN+U single point, 5 runs (28 atoms, 30 k-points, spin-polarised): 3.6 to 4.5 min each on 4 vCPUs (AMD EPYC), summing to 20 min.", "UppASD, classical Heisenberg Monte Carlo temperature scan with the model's ground state (16 spins and 104 couplings per cell, supercells of some thousands of spins): 32 s on 16 vCPUs (Intel Xeon).", "Together these used 13 vCPU-hours."]}}